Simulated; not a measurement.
{"formula": "CsMnTe2", "space_group": "C2/m", "property": "Bader charges", "method": {"name": "r²SCAN+rVV10, with Bader's analysis of the density", "program": "our DFT code", "known_error": "In our tests on over 100 crystals, our DFT code's and VASP's mean charges of an element differed by 0.01 e in the median, and by about 0.3 e at most, in perchlorates, where our DFT code's match a calculation with all the electrons."}, "notes": ["Sites are numbered by element in the order of the structure's list, and are given only where an element's atoms differ by 0.05 e or more.", "A Bader charge is not an oxidation state: in a salt it's usually smaller, and in an alloy it also counts how the atoms share the space.", "Our own script averages the atoms' charges, and gives any maximum of the density on a bond between two like atoms of a non-metal or metalloid to those atoms.", "The values leave out spin–orbit coupling.", "The remaining notes are on the crystal's structure and ground state.", "r²SCAN+rVV10 can choose the wrong magnetic order, or give one to a crystal that really has none."], "caution": "The crystal's structure or ground state is in some doubt; see the notes after the results.", "structure": {"cell": {"a": 20.655, "b": 3.93, "c": 7.182, "beta": 109.32}, "sites": [["Cs", "4i", 0.0841, 0, 0.3357], ["Mn", "4i", 0.1789, 0, 0.8822], ["Te", "4i", 0.2638, 0, 0.2728], ["Te", "4i", 0.4136, 0, 0.1362]], "relaxed_in": "r²SCAN+rVV10", "starting_structure": "a calculated one from the Alexandria database"}, "values": {"mean_charges_e": {"Cs": 0.76, "Mn": 0.89, "Te": -0.83}, "charges_of_unlike_sites_e": {"Te1": -0.76, "Te2": -0.89}, "mean_basin_volumes_Å3": {"Cs": 37.6, "Mn": 13.9, "Te": 43.0}}, "ground_state": {"method": "r²SCAN+rVV10", "program": "our DFT code", "energy_above_hull_meV_per_atom": 51, "magnetic_order": "antiferromagnetic"}, "notes_on_the_results": {"notes": ["The remaining notes are on the crystal's structure and ground state.", "The crystal's relaxation began in space group P-1 with 8 atoms in the primitive cell, and ended within 0.03 Å of the higher symmetry of space group C2/m.", "Learned potentials relaxed some other structures of this formula and put them higher, and DFT didn't calculate them, so one may still be lower.", "Against the structure on which the magnetic orders were first compared, the lowest one's relaxation strains the crystal by up to 2.4% and shifts atoms by up to 0.08 Å.", "Calculated moments can open a gap as narrow as this crystal's in one that is really a metal, as r²SCAN's do in TaSe₂, though a real gap may also be wider."]}, "run_times": {"this_property": ["Our DFT code, r²SCAN+rVV10 single point with Bader charges (8 atoms, 192 k-points, spin-polarised): 52 s on 16 vCPUs (AMD EPYC)."]}}